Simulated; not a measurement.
{"formula": "Ge4Se3S", "space_group": "P-1", "property": "a dopant's or impurity's charge states, levels and formation energy", "of": {"defect": "Zr on Ge's site", "site": ["Ge", "2i", 0.2418, 0.616, 0.6208]}, "series": ["Guests on Ge's site in Ge4Se3S (P-1)", "Zr on Ge's site in different crystals"], "results": {"r²SCAN+rVV10": {"method": {"name": "r²SCAN+rVV10 supercell at one k-point, searched from several starting structures in PBEsol, corrected for its size, and set against HSE06's band edges, with the energies of the states that are stable or nearly so from a larger supercell of 144 atoms at four k-points", "program": "VASP 6.6.1 for the supercells and the alignment of the band edges, and our DFT code for the host's permittivities, gap in HSE06 and competing phases, with our own scripts for the search, the relaxations and the size correction", "known_error": "As it's run here, against 33 measured levels of 4d and 5d metals on a site (21 in Si or Ge), this method was 0.18 eV off on average, or 14% of the gap (35% at worst), and mostly too high, where guessing mid-gap is 26% off. Any that it didn't find in the gap (5) count as at its edge. That passed our mark. The tests of the method as it's run here weren't blind: the calculation, and our rules for which values count, were refined after results on those cases had been seen, though nothing was fitted to them. Formation energies were checked only for 8 interstitial 3d metals in Si, and were 0.43 eV (16%) from measured ones on average, and mostly too low.", "formation_energies": "They are VASP's, all shifted by under 0.01 eV, which is our DFT code's difference from it on single points at a charge of +1, each with its own elements. That is because VASP's PAW files here are lighter."}, "values": {"host_band_gap_in_HSE06_eV": 1.46, "stable_charges": [2, 1, 0], "further_charges_may_be_stable": true, "transition_levels": [{"charges": "+2/+1", "above_valence_band_eV": 0.56, "below_conduction_band_eV": 0.9}, {"charges": "+1/0", "above_valence_band_eV": 1.12, "below_conduction_band_eV": 0.34}], "formation_energy_with_fermi_level_at_valence_band_top_eV": {"+2": 1.14, "+1": 1.7, "0": 2.81}, "formation_energy_with_fermi_level_in_mid_gap_eV": 2.43, "growth_for_these_energies": {"favours_the_defect": "most", "chemical_potentials_from_elements_at_0_K_eV": {"Zr": -4.2, "Ge": 0.0}, "in_equilibrium_with": ["the phases into which the crystal would decompose, in its place", "solid GeS₂ from the Materials Project", "solid ZrS₂ from the Materials Project"]}, "unpaired_electrons": {"+2": 0, "+1": 1, "0": 2}, "capture_of_a_carrier": {"check_of_the_relaxation_energy": {"method": "r²SCAN+rVV10 in VASP, on its own structures, corrected for each cell's size", "in_the_first_supercell_at_one_k_point_eV": 0.17, "in_144_atoms_with_four_k_points_eV": 0.18}, "charge_before": 2, "captures": "electron", "zero_phonon_line_eV": 0.9, "relaxation_energy_eV": 0.17, "mean_phonon_energy_meV": 19, "huang_rhys_factor": 8.9, "classical_barrier_to_nonradiative_capture_eV": 0.75, "emission_peak_if_radiative_eV": 0.72, "emission_width_at_300_K_eV": 0.23}}, "bader_charges": {"method": "Bader's partition of r²SCAN+rVV10's density in our DFT code, on VASP's structures and spins, in units of e. They are usually much smaller than formal charges.", "by_the_cell's_charge": {"+2": {"guest": 2.0, "atom_that_it_replaces": 0.74, "nearest_neighbours": [{"element": "Ge", "count": 2, "mean_charge": 0.64, "in_the_perfect_crystal": 0.74}, {"element": "Se", "count": 4, "mean_charge": -0.75, "in_the_perfect_crystal": -0.68}, {"element": "S", "count": 2, "mean_charge": -0.93, "in_the_perfect_crystal": -0.86}]}, "+1": {"guest": 1.78, "atom_that_it_replaces": 0.74, "nearest_neighbours": [{"element": "Ge", "count": 2, "mean_charge": 0.62, "in_the_perfect_crystal": 0.74}, {"element": "Se", "count": 4, "mean_charge": -0.77, "in_the_perfect_crystal": -0.68}, {"element": "S", "count": 2, "mean_charge": -0.94, "in_the_perfect_crystal": -0.86}]}, "0": {"guest": 1.62, "atom_that_it_replaces": 0.74, "nearest_neighbours": [{"element": "Ge", "count": 2, "mean_charge": 0.58, "in_the_perfect_crystal": 0.74}, {"element": "Se", "count": 4, "mean_charge": -0.78, "in_the_perfect_crystal": -0.68}, {"element": "S", "count": 1, "mean_charge": -0.98, "in_the_perfect_crystal": -0.86}]}}}, "second_code": {"method": "Our DFT code repeated the stable states in r²SCAN+rVV10 as single points on VASP's structures and spins, with its own PAW files and its own energies of the elements. It then searched each for a lower electronic state, with the spin free and the atoms held. The structures, the band edges, any change in a larger supercell and any hydrogen-like estimate are taken from the first calculation, so those aren't checked.", "levels_above_valence_band": {"(+2/+1)": {"VASP_eV": 0.56, "dft_eV": 0.56, "difference_as_percent_of_the_gap": -0.1}, "(+1/0)": {"VASP_eV": 1.12, "dft_eV": 1.12, "difference_as_percent_of_the_gap": 0.1}}, "formation_energy_from_the_elements_in_mid_gap": {"VASP_eV": -1.78, "dft_eV": -1.78, "difference_as_percent": 0.2}, "search_by_charge": {"+2": "It found no state more than 0.05 eV lower.", "+1": "It found no state more than 0.05 eV lower.", "0": "It found no state more than 0.05 eV lower."}}, "g0w0": {"method": "Our DFT code ran G₀W₀ from r²SCAN, without spin–orbit coupling, on the host's own cell, with a k-mesh of 3×3×2, and on the defect's closed shells, with the supercell's 64 sites and one k-point. A closed shell's quasiparticle gives the level with the atoms held, and our own code corrects that for the cell's size, taking its charge as a point. VASP's energy of the relaxation that follows is added where an electron leaves, and subtracted where one arrives. A level that takes several electrons at once is the mean of its steps. These levels weren't converged in the cell's size or checked against measurements, and a d or f level can depend strongly on the functional from which G₀W₀ starts.", "host's_gap_eV": 1.6, "levels": {"(+2/+1)": {"r²SCAN+rVV10's_level_as_percent_of_HSE06's_gap": 38, "G₀W₀'s_level_above_its_valence_band_eV": 0.69, "as_percent_of_its_gap": 43, "steps": [{"from_charge": 2, "to_charge": 1, "G₀W₀'s_level_with_the_atoms_held_eV": 0.85, "r²SCAN+rVV10's_relaxation_energy_eV": 0.17, "change_in_a_larger_supercell_eV": 0.01}]}}}}, "HSE06": {"method": {"name": "HSE06 supercell at one k-point, with the atoms relaxed from where r²SCAN+rVV10 left them after a search in PBEsol, and corrected for its size, with r²SCAN+rVV10's changes of energy in a larger supercell of 144 atoms at four k-points", "program": "Our DFT code, after the semilocal runs in VASP 6.6.1, with our own scripts for the search, the relaxations and the size correction", "known_error": "As it's run here, against 33 measured levels of 4d and 5d metals on a site (21 in Si or Ge), this method was 0.12 eV off on average, or 10% of the gap (32% at worst), and mostly too high, where guessing mid-gap is 26% off. Any that it didn't find in the gap (6) count as at its edge. That passed our mark. The tests of the method as it's run here weren't blind: the calculation, and our rules for which values count, were refined after results on those cases had been seen, though nothing was fitted to them."}, "values": {"host_band_gap_eV": 1.47, "stable_charges": [2, 1, 0], "further_charges_may_be_stable": true, "transition_levels": [{"charges": "+2/+1", "above_valence_band_eV": 0.55, "below_conduction_band_eV": 0.92}, {"charges": "+1/0", "above_valence_band_eV": 1.22, "below_conduction_band_eV": 0.24}]}}, "DD-RSH-CAM": {"method": {"name": "DD-RSH-CAM supercell at one k-point, with the atoms relaxed from where r²SCAN+rVV10 left them after a search in PBEsol, and corrected for its size, with r²SCAN+rVV10's changes of energy in a larger supercell of 144 atoms at four k-points", "program": "Our DFT code, after the semilocal runs in VASP 6.6.1, with our own scripts for the search, the relaxations and the size correction", "known_error": "As it's run here, against 31 measured levels of 4d and 5d metals on a site (21 in Si or Ge), this method was 0.17 eV off on average, or 13% of the gap (32% at worst), and mostly too high, where guessing mid-gap is 25% off. Any that it didn't find in the gap (6) count as at its edge. That passed our mark. It gave no value for 2 more. The tests of the method as it's run here weren't blind: the calculation, and our rules for which values count, were refined after results on those cases had been seen, though nothing was fitted to them."}, "values": {"host_band_gap_eV": 1.41, "stable_charges": [2, 1, 0], "further_charges_may_be_stable": true, "transition_levels": [{"charges": "+2/+1", "above_valence_band_eV": 0.54, "below_conduction_band_eV": 0.87}, {"charges": "+1/0", "above_valence_band_eV": 1.18, "below_conduction_band_eV": 0.23}]}}}, "formation_energy_from_the_elements_in_mid_gap": {"about": "The guest comes from its element at 0 K, and any atom that it replaces returns to its own, so no compound limits their chemical potentials. The Fermi level is in the middle of HSE06's gap, and each method has its own lowest charge there. The elements have r²SCAN's structures and magnetic orders in each method, but for weak moments and moves worth under 0.05 eV, and any change that r²SCAN found in a larger supercell is added in each. Unless it's noted otherwise, the r²SCAN and rev-vdW-DF2 values are VASP's, shifted by our DFT code's difference from it on single points in r²SCAN. The HSE06 value comes from the same code and supercells as its levels, with no dispersion forces. The rev-vdW-DF2 value comes from single points in VASP on r²SCAN's structures and spins, at each charge within 0.5 eV of the lowest in r²SCAN. HSE06's and rev-vdW-DF2's formation energies haven't been checked against measurements. HSE06's value rests on elemental Zr, and a hybrid is poorly suited to a metal with partly filled d bands.", "r²SCAN+rVV10": {"program": "VASP, shifted towards our DFT code", "charge": 1, "energy_eV": -1.78}, "HSE06": {"program": "our DFT code", "charge": 1, "energy_eV": -1.81, "by_charge_with_fermi_level_at_valence_band_top_eV": {"+2": -3.09, "+1": -2.54, "0": -1.32}}, "rev-vdW-DF2": {"program": "VASP, shifted towards our DFT code", "charge": 1, "energy_eV": -1.27}, "agreement": {"on_the_sign": "they agree", "spread_eV": 0.54, "spread_as_percent_of_the_mean_size": 33}}, "explaining_quantities": {"about": "These are for the first supercell, and the charges that came out stable, except those whose energy is only an estimate. Each functional relaxes from the last one's structure, and stops once it's predicted to gain under 8 meV more (16 in r²SCAN, after its first step), so distances may be a few hundredths of an Å off its own minimum, or still the last one's. One k-point can split bonds that should be equal, by as much as 6% for a soft centre in a narrow gap, and so a splitting of that size doesn't show a real distortion. A guest's move off its site may be false too. Orbitals are Kohn–Sham ones at the supercell's one k-point, which misses the band edges, and count from that functional's own valence-band top with no correction for the cell's charge, so they aren't transition levels. The nearest atoms needn't all be bonded.", "host_band_edges_on_r²SCAN+rVV10's_structure_with_the_mean_potentials_aligned": {"r²SCAN+rVV10": {"valence_band_top_eV": 0.0, "conduction_band_bottom_eV": 1.1}, "HSE06": {"valence_band_top_eV": -0.16, "conduction_band_bottom_eV": 1.3}}, "host_static_permittivity_in_r²SCAN_principal_values": [17.0, 17.6, 21.9], "r²SCAN+rVV10": {"moments_and_shares": "within VASP's atomic spheres", "nearest_atoms_of_the_replaced_atom_Å": {"S": [2.44], "Se": [2.57, 2.59]}, "by_charge": {"+2": {"nearest_atoms_Å": {"S": [2.58, 2.98], "Se": [2.72, 2.76, 2.99, 3.07], "Ge": [3.05, 3.06]}, "guest_off_its_site_Å": 0.47, "largest_move_of_a_host_atom_Å": 0.33, "the_cell's_moment_μB": 0, "highest_filled_orbital": {"eV": -0.24, "percent_on_the_guest": 1}, "lowest_empty_orbital": {"eV": 0.81, "percent_on_the_guest": 61}}, "+1": {"nearest_atoms_Å": {"S": [2.6, 3.12], "Se": [2.76, 2.8, 3.0, 3.07], "Ge": [3.0, 3.04]}, "guest_off_its_site_Å": 0.43, "largest_move_of_a_host_atom_Å": 0.29, "the_cell's_moment_μB": 1, "moment_on_the_guest_μB": 0.54, "highest_filled_orbital": {"eV": 0.49, "percent_on_the_guest": 66}, "lowest_empty_orbital": {"eV": 1.15, "percent_on_the_guest": 10}}, "0": {"nearest_atoms_Å": {"S": [2.58], "Se": [2.78, 2.81, 2.89, 3.11], "Ge": [2.91, 3.04]}, "guest_off_its_site_Å": 0.47, "largest_move_of_a_host_atom_Å": 0.25, "the_cell's_moment_μB": 2, "moment_on_the_guest_μB": 0.82, "highest_filled_orbital": {"eV": 0.94, "percent_on_the_guest": 54}, "lowest_empty_orbital": {"eV": 1.18, "percent_on_the_guest": 8}}}}, "HSE06": {"moments_and_shares": "Hirshfeld's and Voronoi's, in our DFT code", "nearest_atoms_of_the_replaced_atom_Å": {"S": [2.43], "Se": [2.57, 2.57]}, "by_charge": {"+2": {"nearest_atoms_Å": {"S": [2.55, 2.99], "Se": [2.69, 2.72, 2.97, 3.04], "Ge": [3.05, 3.07]}, "guest_off_its_site_Å": 0.46, "largest_move_of_a_host_atom_Å": 0.32, "the_cell's_moment_μB": 0, "highest_filled_orbital": {"eV": -0.24, "percent_on_the_guest": 1}, "lowest_empty_orbital": {"eV": 1.22, "percent_on_the_guest": 39}}, "+1": {"nearest_atoms_Å": {"S": [2.58, 3.18], "Se": [2.74, 2.76, 2.97, 3.07], "Ge": [3.0, 3.05]}, "guest_off_its_site_Å": 0.43, "largest_move_of_a_host_atom_Å": 0.27, "the_cell's_moment_μB": 1, "moment_on_the_guest_μB": 0.68, "highest_filled_orbital": {"eV": 0.38, "percent_on_the_guest": 52}, "lowest_empty_orbital": {"eV": 1.53, "percent_on_the_guest": 6}}, "0": {"nearest_atoms_Å": {"S": [2.58], "Se": [2.78, 2.79, 2.88, 3.12], "Ge": [2.92, 3.03]}, "guest_off_its_site_Å": 0.48, "largest_move_of_a_host_atom_Å": 0.28, "the_cell's_moment_μB": 2, "moment_on_the_guest_μB": 1.07, "highest_filled_orbital": {"eV": 1.0, "percent_on_the_guest": 44}, "lowest_empty_orbital": {"eV": 1.56, "percent_on_the_guest": 4}}}}, "DD-RSH-CAM": {"moments_and_shares": "Hirshfeld's and Voronoi's, in our DFT code", "nearest_atoms_of_the_replaced_atom_Å": {"S": [2.43], "Se": [2.57, 2.58]}, "by_charge": {"+2": {"nearest_atoms_Å": {"S": [2.54, 2.99], "Se": [2.69, 2.72, 2.96, 3.04], "Ge": [3.06, 3.07]}, "guest_off_its_site_Å": 0.45, "largest_move_of_a_host_atom_Å": 0.32, "the_cell's_moment_μB": 0, "highest_filled_orbital": {"eV": -0.23, "percent_on_the_guest": 1}, "lowest_empty_orbital": {"eV": 1.19, "percent_on_the_guest": 38}}, "+1": {"nearest_atoms_Å": {"S": [2.57, 3.18], "Se": [2.73, 2.76, 2.97, 3.06], "Ge": [3.0, 3.05]}, "guest_off_its_site_Å": 0.42, "largest_move_of_a_host_atom_Å": 0.28, "the_cell's_moment_μB": 1, "moment_on_the_guest_μB": 0.65, "highest_filled_orbital": {"eV": 0.39, "percent_on_the_guest": 50}, "lowest_empty_orbital": {"eV": 1.48, "percent_on_the_guest": 6}}, "0": {"nearest_atoms_Å": {"S": [2.57], "Se": [2.77, 2.78, 2.87, 3.11], "Ge": [2.93, 3.04]}, "guest_off_its_site_Å": 0.46, "largest_move_of_a_host_atom_Å": 0.28, "the_cell's_moment_μB": 2, "moment_on_the_guest_μB": 1.02, "highest_filled_orbital": {"eV": 0.96, "percent_on_the_guest": 43}, "lowest_empty_orbital": {"eV": 1.51, "percent_on_the_guest": 5}}}}}, "structure": {"host": {"relaxed_in": "r²SCAN+rVV10", "relaxed_by": "our DFT code", "cell": {"a": 5.879, "b": 5.879, "c": 11.485, "alpha": 101.76, "beta": 102.22, "gamma": 100.71}, "sites": [["Ge", "2i", 0.1277, 0.246, 0.1248], ["Ge", "2i", 0.2418, 0.616, 0.6208], ["Ge", "2i", 0.2437, 0.8702, 0.3798], ["Ge", "2i", 0.3627, 0.2547, 0.8678], ["Se", "2i", 0.2075, 0.697, 0.1512], ["Se", "2i", 0.2975, 0.8064, 0.8498], ["Se", "2i", 0.3033, 0.2989, 0.3545], ["S", "2i", 0.1889, 0.2112, 0.6502]], "starting_structure": "an ordered model of a disordered alloy, made by putting other elements into a structure from the Materials Project or the Crystallography Open Database and relaxing it with the learned potential PET-OMat"}, "defect_in_r²SCAN+rVV10": {"supercell_vectors_Å": [[-11.759, 0.017, -0.021], [3.539, -2.952, -10.849], [-3.71, -11.548, 0.007]], "the_16_nearest_atoms_from_the_guest_by_charge_Å": {"+2": [["S", 0.13, -2.52, 0.54], ["Se", 2.65, 0.32, 0.52], ["Se", -0.11, 0.15, 2.75], ["S", -0.67, 2.83, 0.66], ["Se", -2.92, 0.11, 0.65], ["Ge", -1.79, -0.77, -2.35], ["Ge", 0.43, 1.92, -2.35], ["Se", 1.51, -1.23, -2.37], ["S", -1.91, 1.59, -2.72], ["Ge", -2.25, -3.07, 0.35], ["Ge", 2.72, 2.89, 0.36], ["Ge", -3.09, 2.64, 0.34], ["Ge", -0.26, 2.67, 3.1], ["Ge", -2.6, -0.23, 3.24], ["Ge", 0.69, -2.91, 2.94], ["Ge", 3.19, -0.12, 3.04]], "+1": [["S", 0.1, -2.52, 0.61], ["Se", 2.68, 0.38, 0.57], ["Se", -0.16, 0.23, 2.79], ["Ge", -1.85, -0.62, -2.28], ["Se", 1.49, -1.17, -2.33], ["Ge", 0.3, 1.99, -2.27], ["Se", -2.99, 0.21, 0.69], ["S", -0.76, 2.94, 0.71], ["Ge", -2.23, -3.01, 0.37], ["S", -2.03, 1.73, -2.76], ["Ge", 2.67, 2.9, 0.38], ["Ge", -0.33, 2.74, 3.14], ["Ge", 0.64, -2.85, 3.0], ["Ge", -3.16, 2.73, 0.36], ["Ge", -2.65, -0.14, 3.26], ["Ge", 3.15, -0.04, 3.07]], "0": [["S", 0.18, -2.48, 0.69], ["Se", 2.66, 0.51, 0.63], ["Se", -0.21, 0.48, 2.77], ["Se", 1.48, -1.02, -2.26], ["Ge", -1.85, -0.39, -2.21], ["Ge", 0.3, 2.19, -2.09], ["Se", -2.99, 0.47, 0.72], ["S", -0.86, 3.35, 0.8], ["Ge", -2.15, -2.8, 0.43], ["S", -2.05, 1.95, -2.64], ["Ge", 2.64, 3.04, 0.43], ["Ge", 0.62, -2.7, 3.08], ["Ge", -2.65, 0.12, 3.27], ["Ge", -0.38, 2.97, 3.19], ["Ge", 3.12, 0.16, 3.13], ["Ge", -3.23, 3.01, 0.47]]}}}, "notes": {"on all the methods": ["Charges from +2 to 0 were calculated, in a supercell of 64 atoms whose images lie 11.8 Å apart. There, at one mean-value k-point, away from Γ, VASP relaxed 63 defect structures with PBEsol, and then, with r²SCAN+rVV10, the best at each charge that the defect held. A relaxation stops, often at its first step in the second functional, once it is predicted to gain under 4 meV more in the first or 8 meV in the second (16 after its first step), and that gain is counted. One that runs out of steps may have up to 50 meV left. The size correction (after Kumagai and Oba) uses a static permittivity of 17 to 22 by axis. Of the structures in PBEsol, 20 began from random distortions on the reported site, at charges of +2, +1 and 0. Where PBEsol left other forms near the best there, the lowest few were relaxed in r²SCAN+rVV10 too. Last, three in PBEsol began from the best structure of a nearby charge. That stage found no clearly lower state that is counted. Since the first supercell's size can decide between close structures, three more of them, at charges of +2, +1 and 0, were relaxed in r²SCAN+rVV10 in a larger one too. No clearly lower state came of that. Each of three sites of Ge had its own search through the charges. The numbers here are for the site Ge2, on which the defect costs least in r²SCAN+rVV10, to within 0.05 eV, at a charge of 0. Of the four sites that Ge has, only three were calculated.", "The levels on the other sites are only for information, and are from r²SCAN+rVV10's energies in the first supercell, counted from HSE06's valence-band top. On Ge3 it costs 0.22 eV more in mid-gap, and has (+2/+1) at 0.67 eV; (+1/0) at 1.05 eV. On Ge1 it costs 0.16 eV more in mid-gap, and has (+2/+1) at 0.63 eV; (+1/0) not settled. So a lower state on another site may have been missed.", "Only the nearest neighbours are listed, so longer bonds may be left out.", "An element's sites are numbered in the order in which the structure lists them.", "Every value leaves out spin–orbit coupling, which in r²SCAN+rVV10 hardly changes the host's gap.", "The host was relaxed with its symmetry kept. On a coarser k-mesh that both codes took, VASP's gap with the supercell's PAW files differs from our DFT code's in HSE06 by −0.006 eV (−0.4%), and in DD-RSH-CAM by +0.026 eV (+1.8%).", "DD-RSH-CAM's share of exact exchange comes from the electronic permittivity in r²SCAN, and wasn't made self-consistent. Fitted to the screening in the random-phase approximation on r²SCAN's bands, its inverse range is 1.24 Å⁻¹.", "The search can still miss a lower structure. In 91 settled defects of a random sample, twelve further random starting structures at each charge that they held lowered the least energy at some Fermi level by over 0.1 eV in 11, in r²SCAN's first supercell. The median of those falls was 0.4 eV (17% of the gap), and the largest 1.9 eV. Counting unstable charges too, 27 of 424 states fell by over 0.1 eV. This record's values include no such further random structures.", "To scale any error here, 0.1 eV is 6.9% of this crystal's gap in HSE06. The tests and other runs of ours that the methods' notes cite mostly used earlier builds of the programs."], "on r²SCAN+rVV10": ["Aligned by the mean electrostatic potential, HSE06's valence-band top lies 0.16 eV below r²SCAN+rVV10's, and its conduction-band bottom 0.19 eV above r²SCAN+rVV10's, whose gap is 1.10 eV with the supercell's settings. Unless it is said below, a deep level stays put while those edges move, so its depth changes by that edge's shift.", "With r²SCAN+rVV10, VASP also relaxed the states that are stable or nearly so in a larger supercell, of 144 atoms whose images lie 15.6 Å apart, and corrected them likewise. That changed their energies by −0.09 eV at +2, −0.08 eV at +1 and −0.13 eV at 0. In that cell they and the perfect crystal were last relaxed with four k-points in place of one, which by itself changed their energies by up to 0.05 eV. The results include those changes, while the structures and the relaxation that follows a capture are the first cell's. Any other charge takes the change of the nearest one that was repeated. Counting from the valence-band top, the first cell alone gave (+2/+1) at 0.55 eV; (+1/0) at 1.16 eV.", "At a charge of +2, it has 2 S at 2.58 to 2.98 Å, 4 Se at 2.72 to 3.07 Å and 2 Ge at 3.06 Å, where Ge had 1 S at 2.44 Å and 2 Se at 2.57 Å, and lies 0.5 Å off the site. At a charge of +1, with one unpaired electron and 75% of the atoms' spin on one Zr, it has 2 S at 2.60 to 3.12 Å, 4 Se at 2.76 to 3.07 Å and 2 Ge at 3.00 to 3.04 Å, where Ge had 1 S at 2.44 Å and 2 Se at 2.57 Å, and lies 0.4 Å off the site. At a charge of 0, with two unpaired electrons and 63% of the atoms' spin on one Zr, it has 1 S at 2.58 Å, 4 Se at 2.78 to 3.11 Å and 2 Ge at 2.91 to 3.04 Å, where Ge had 1 S at 2.44 Å and 2 Se at 2.57 Å, and lies 0.5 Å off the site.", "These energies put the crystal 31 meV per atom above its competing phases of other formulas, so it is taken as level with them, which narrows the chemical potentials' range or fixes them.", "At a charge of +2 the defect can capture an electron from the conduction-band bottom, which frees 0.90 eV. The atoms then move, by 2.7 amu^½ Å in mass-weighted distance, and give 0.17 eV to phonons, so the emission peaks at 0.72 eV. Of that relaxation, 0.05 eV is the correction for the cell's size, mostly for the ions' polarisation beyond it. The motion and its forces are only those within the cell. By the forces that set off that motion, the phonons' mean energy is 19 meV, and so the Huang–Rhys factor is 8.9. That makes the band 0.14 eV wide at half its height in the cold, and 0.23 eV at 300 K. The two states' parabolas cross 0.75 eV up, which is the classical barrier to capture without light. Any error in HSE06's gap passes into these energies. Stiff modes rule the phonons' mean energy, so the Huang–Rhys factor is a lower bound. This isn't the light of a transition within Zr's own d or f shells, which wasn't calculated. In our tests of an earlier version of this method in GaN, emission peaks were 0.15 to 0.9 eV too low, or 4 to 26% of its gap.", "Where Zr has a partly filled d or f shell, its levels are less sure, since r²SCAN misplaces such a shell. No run was made at a negative charge, since the search stops where PBEsol shows no level of the defect's own for more electrons, so such a state isn't ruled out.", "The chemical potentials rest on energies at 0 K in r²SCAN+rVV10, by our DFT code, of the elements, the host and any competing phases, each relaxed within its symmetry and searched for lower magnetic states in small cells. Those phases were picked from lists of known and predicted crystals by earlier calculations and learned potentials' estimates, so one may have been missed. Unmeasured cells that seem to be only the host with a little of the guest weren't counted.", "The formation energy depends only on the difference between the two chemical potentials, and other pairs may give the same."], "on HSE06": ["Our DFT code then relaxed the perfect cell and three of the defect's structures in HSE06, on the same lattice but without dispersion forces. The perfect cell's atoms moved by up to 0.02 Å, which gained 0.02 eV, and the defect's structures were given the same moves beforehand. The valence-band top and the gap of 1.47 eV are HSE06's by our DFT code for the crystal's own cell, whose atoms were relaxed likewise, but on a k-mesh and with its symmetry kept. That widened the gap by 0.01 eV.", "At each structure's end our DFT code searched for a lower electronic state, with the net spin free. The atoms were held in that search, so it can miss a state that is lower only once they have moved. For the states that count it found none more than 0.03 eV lower.", "With r²SCAN+rVV10, VASP also relaxed the states that are stable or nearly so in a larger supercell, of 144 atoms whose images lie 15.6 Å apart, and corrected them likewise. That changed their energies by −0.09 eV at +2, −0.08 eV at +1 and −0.13 eV at 0. In that cell they and the perfect crystal were last relaxed with four k-points in place of one, which by itself changed their energies by up to 0.05 eV. HSE06 wasn't run in that cell, and its energies at those charges are given the same changes. Any other charge takes the change of the nearest one that was repeated.", "As the Fermi level rises through the gap, the defect's charge goes from +2 to +1, then 0. (+2/+1) lies 0.55 eV above the valence-band top and 0.92 eV below the conduction-band bottom. (+1/0) lies 1.22 eV above the valence-band top and 0.24 eV below the conduction-band bottom. No negative state was found to be stable in the gap.", "Counting from the valence-band top, the study from r²SCAN+rVV10's energies, in HSE06's gap of 1.46 eV on r²SCAN's structure, has (+2/+1) at 0.56 eV; (+1/0) at 1.12 eV.", "At a charge of +2, it has 2 S at 2.55 to 2.99 Å, 4 Se at 2.69 to 3.04 Å and 2 Ge at 3.06 Å, where Ge had 1 S at 2.44 Å and 2 Se at 2.56 Å, and lies 0.5 Å off the site. At a charge of +1, with one unpaired electron and 66% of the atoms' spin on one Zr, it has 1 S at 2.58 Å, 4 Se at 2.74 to 3.07 Å and 2 Ge at 3.00 to 3.05 Å, where Ge had 1 S at 2.44 Å and 2 Se at 2.56 Å, and lies 0.4 Å off the site. At a charge of 0, with two unpaired electrons and 53% of the atoms' spin on one Zr, it has 1 S at 2.58 Å, 4 Se at 2.78 to 3.12 Å and 2 Ge at 2.92 to 3.03 Å, where Ge had 1 S at 2.44 Å and 2 Se at 2.56 Å, and lies 0.5 Å off the site.", "The defect's own relaxation in HSE06 gained 0.04 eV at +2, 0.04 eV at +1 and 0.03 eV at 0.", "At a charge of +2 the defect can capture an electron from the conduction-band bottom, which frees 0.92 eV. The atoms then move, by 2.9 amu^½ Å in mass-weighted distance, and give 0.20 eV to phonons, so the emission peaks at 0.72 eV. Of that relaxation, 0.05 eV is the correction for the cell's size, mostly for the ions' polarisation beyond it. The motion and its forces are only those within the cell. By the forces that set off that motion, the phonons' mean energy is 23 meV, and so the Huang–Rhys factor is 9.0. That makes the band 0.16 eV wide at half its height in the cold, and 0.25 eV at 300 K. The two states' parabolas cross 0.63 eV up, which is the classical barrier to capture without light. Any error in HSE06's gap passes into these energies. Stiff modes rule the phonons' mean energy, so the Huang–Rhys factor is a lower bound. This isn't the light of a transition within Zr's own d or f shells, which wasn't calculated. This hybrid's light, as it's calculated here, wasn't checked against measurement.", "Where Zr has a partly filled d or f shell, its levels are less sure, since its starting structures and spins come from semilocal functionals, and a hybrid too can misplace such a shell. No run was made at a negative charge, since the search stops where PBEsol shows no level of the defect's own for more electrons, so such a state isn't ruled out."], "on DD-RSH-CAM": ["Our DFT code then relaxed the perfect cell and three of the defect's structures in DD-RSH-CAM, on the same lattice but without dispersion forces. The perfect cell's atoms moved by up to 0.02 Å, which gained 0.01 eV, and the defect's structures were given the same moves beforehand. The valence-band top and the gap of 1.41 eV are DD-RSH-CAM's by our DFT code for the crystal's own cell, whose atoms were relaxed likewise, but on a k-mesh and with its symmetry kept. That hardly changed the gap. DD-RSH-CAM's share of exact exchange falls from 100% at short range to 8% at long range, which is the inverse of the crystal's electronic permittivity, and is half way between at 0.4 Å.", "At each structure's end our DFT code searched for a lower electronic state, with the net spin free. The atoms were held in that search, so it can miss a state that is lower only once they have moved. For the states that count it found none more than 0.03 eV lower.", "With r²SCAN+rVV10, VASP also relaxed the states that are stable or nearly so in a larger supercell, of 144 atoms whose images lie 15.6 Å apart, and corrected them likewise. That changed their energies by −0.09 eV at +2, −0.08 eV at +1 and −0.13 eV at 0. In that cell they and the perfect crystal were last relaxed with four k-points in place of one, which by itself changed their energies by up to 0.05 eV. DD-RSH-CAM wasn't run in that cell, and its energies at those charges are given the same changes. Any other charge takes the change of the nearest one that was repeated.", "As the Fermi level rises through the gap, the defect's charge goes from +2 to +1, then 0. (+2/+1) lies 0.54 eV above the valence-band top and 0.87 eV below the conduction-band bottom. (+1/0) lies 1.18 eV above the valence-band top and 0.23 eV below the conduction-band bottom. No negative state was found to be stable in the gap.", "Counting from the valence-band top, the study from r²SCAN+rVV10's energies, in HSE06's gap of 1.5 eV, has (+2/+1) at 0.56 eV; (+1/0) at 1.12 eV. That puts (+2/+1) 0.90 eV and (+1/0) 0.34 eV below HSE06's conduction-band bottom.", "At a charge of +2, it has 2 S at 2.54 to 2.99 Å, 4 Se at 2.69 to 3.04 Å and 2 Ge at 3.06 Å, where Ge had 1 S at 2.44 Å and 2 Se at 2.57 Å, and lies 0.5 Å off the site. At a charge of +1, with one unpaired electron and 64% of the atoms' spin on one Zr, it has 1 S at 2.57 Å, 4 Se at 2.73 to 3.06 Å and 2 Ge at 3.00 to 3.05 Å, where Ge had 1 S at 2.44 Å and 2 Se at 2.57 Å, and lies 0.4 Å off the site. At a charge of 0, with two unpaired electrons and 51% of the atoms' spin on one Zr, it has 1 S at 2.57 Å, 4 Se at 2.77 to 3.11 Å and 2 Ge at 2.93 to 3.04 Å, where Ge had 1 S at 2.44 Å and 2 Se at 2.57 Å, and lies 0.5 Å off the site.", "The defect's own relaxation in DD-RSH-CAM gained 0.04 eV at +2, 0.04 eV at +1 and 0.03 eV at 0.", "At a charge of +2 the defect can capture an electron from the conduction-band bottom, which frees 0.87 eV. The atoms then move, by 2.9 amu^½ Å in mass-weighted distance, and give 0.19 eV to phonons, so the emission peaks at 0.67 eV. Of that relaxation, 0.05 eV is the correction for the cell's size, mostly for the ions' polarisation beyond it. The motion and its forces are only those within the cell. By the forces that set off that motion, the phonons' mean energy is 22 meV, and so the Huang–Rhys factor is 8.8. That makes the band 0.15 eV wide at half its height in the cold, and 0.24 eV at 300 K. The two states' parabolas cross 0.59 eV up, which is the classical barrier to capture without light. Any error in DD-RSH-CAM's gap passes into these energies. Stiff modes rule the phonons' mean energy, so the Huang–Rhys factor is a lower bound. This isn't the light of a transition within Zr's own d or f shells, which wasn't calculated. This hybrid's light, as it's calculated here, wasn't checked against measurement.", "Where Zr has a partly filled d or f shell, its levels are less sure, since its starting structures and spins come from semilocal functionals, and a hybrid too can misplace such a shell. No run was made at a negative charge, since the search stops where PBEsol shows no level of the defect's own for more electrons, so such a state isn't ruled out."]}, "run_times": ["HSE06 single point, with a search for lower states, in our DFT code, 2 runs (64 atoms): 206 to 390 s each on 8 vCPUs (AMD EPYC).", "HSE06 relaxation, with a search for lower states, in our DFT code, 4 runs (64 atoms): 131 to 2,685 s each on 8 vCPUs (AMD EPYC, Intel Xeon).", "HSE06 band edges of the host in our DFT code (16 atoms): 18 s on 16 vCPUs (AMD EPYC).", "HSE06 relaxation of the host's own cell in our DFT code (16 atoms): 236 s on 8 vCPUs (Intel Xeon).", "HSE06 band edges of the host in our DFT code (16 atoms): 35 s on 8 vCPUs (AMD EPYC).", "DD-RSH-CAM single point, with a search for lower states, in our DFT code, 2 runs (64 atoms): 311 to 845 s each on 8 vCPUs (AMD EPYC, Intel Xeon).", "DD-RSH-CAM relaxation, with a search for lower states, in our DFT code, 4 runs (64 atoms): 286 to 1,935 s each on 8 vCPUs (AMD EPYC, Intel Xeon).", "DD-RSH-CAM band edges of the host in our DFT code (16 atoms): 32 s on 16 vCPUs (AMD EPYC).", "DD-RSH-CAM relaxation of the host's own cell in our DFT code (16 atoms): 495 s on 8 vCPUs (Intel Xeon).", "DD-RSH-CAM band edges of the host in our DFT code (16 atoms): 177 s on 8 vCPUs (Intel Xeon).", "HSE06 single point of a reference in our DFT code, 2 runs (2 atoms): 16 to 18 s each on 8 vCPUs (AMD EPYC).", "r²SCAN+rVV10 single point, with a search for lower states, in our DFT code, 4 runs (64 atoms): 90 to 227 s each on 8 vCPUs (AMD EPYC, Intel Xeon).", "r²SCAN+rVV10 single point of a reference in our DFT code, 2 runs (2 atoms): 3 to 15 s each on 8 vCPUs (AMD EPYC, Intel Xeon).", "G₀W₀ of the host in our DFT code (16 atoms): 109 s on 16 vCPUs (Intel Xeon).", "G₀W₀ of a doped supercell in our DFT code (64 atoms): 183 s on 16 vCPUs (Intel Xeon)."]}